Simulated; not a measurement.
{"formula": "Ti2Fe4GaAl", "space_group": "P4/mmm", "property": "plasma frequency and Fermi velocity", "method": {"name": "r²SCAN", "program": "The DFT code and BoltzTraP2 26.3.1", "known_error": "In our tests on 28 metals, its plasma frequencies missed the measured ones by 13% in the median and were mostly too high, most of all in the magnets Fe and FeSn, at 1.7 and 2.6 times the measured."}, "notes": ["BoltzTraP2 interpolated the bands from 438 irreducible k-points. The sums over the Fermi surface are at 300 K, without spin–orbit coupling, averaged over magnetic domains. The plasma frequency is Drude's, unscreened. All electrons are taken to have one mean free path λ, which isn't calculated. Correlations that make electrons heavier are left out.", "These are the figures of the magnetic order that is given, and can change much with that order.", "The remaining notes are on the crystal's structure and ground state.", "r²SCAN puts the magnetic metals Cr, Fe and Co too low in energy beside many of their compounds, so one that has been made can seem unstable, most of all where that element is among its competing phases.", "r²SCAN can give a metal moments that are too large, or that the real one lacks, and can choose the wrong order."], "caution": "The crystal's structure or ground state is in some doubt; see the notes after the results.", "values": {"plasma_frequency_eV": 2.5, "rms_fermi_velocity_1e5_m_per_s": 2.16, "resistivity_times_mean_free_path_1e-16_ohm_m2": 20.9, "lowest_plasma_frequency_eV": 1.51, "highest_plasma_frequency_eV": 2.87, "resistivity_times_mean_free_path_along_best_axis_1e-16_ohm_m2": 17.2, "resistivity_times_mean_free_path_along_worst_axis_1e-16_ohm_m2": 37.1, "spin_polarisation_of_current_percent": 21}, "structure": {"cell": {"a": 4.137, "c": 5.778}, "sites": [["Ti", "1a", 0, 0, 0], ["Ti", "1d", 0.5, 0.5, 0.5], ["Fe", "4i", 0, 0.5, 0.2487], ["Ga", "1b", 0, 0, 0.5], ["Al", "1c", 0.5, 0.5, 0]], "relaxed_in": "r²SCAN", "starting_structure": "a calculated one from the Open Quantum Materials Database"}, "ground_state": {"method": "r²SCAN", "program": "dft", "energy_above_hull_meV_per_atom": 88, "magnetic_order": "ferromagnetic"}, "notes_on_the_results": {"notes": ["The plasma frequency is 2.87 eV in the ab plane and 1.51 along c, with a root mean square of 2.50.", "The resistivity times λ is 17.2 × 10⁻¹⁶ Ω m² in the ab plane and 37.1 along c, with a harmonic mean of 20.9.", "The mean plasma frequency is 1.95 eV for the majority spin and 1.57 eV for the minority spin, which add in squares. In these sums the two spins have 0.08 and 0.55 states per eV and atom, with root-mean-square velocities of 4.68 and 1.46 × 10⁵ m/s. With one relaxation time, the current's spin polarisation is 21%, in favour of the majority spin.", "The remaining notes are on the crystal's structure and ground state.", "In its magnetic order, a distortion shifts atoms by up to 0.07 Å, which is averaged out in the structure that is given."]}, "run_times": {"this_property": ["r²SCAN single point with band energies, 6 runs (16 atoms, 432 k-points, spin-polarised): from 28 s (bands at 66 k-points) to 71 s (bands at 320 k-points) on 16 vCPUs (AMD EPYC), summing to 5.2 min.", "BoltzTraP2, band interpolation and Boltzmann transport, 3 runs (16 atoms, 20 bands): from 6 s (171 irreducible k-points) to 8 s (438 irreducible k-points) on 4 vCPUs (AMD EPYC), summing to 21 s.", "Together these used 84 vCPU-minutes."]}}